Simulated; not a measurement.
{"formula": "Sc12Co6Al", "space_group": "Im-3", "property": "orbital make-up of the electronic states", "method": {"name": "r²SCAN, with Löwdin's projections of the states", "program": "our DFT code", "known_error": "In our tests on 61 crystals, our DFT code and VASP agreed within 0.05 eV on a centre and 1 point on a share nine times in ten, but another choice of orbitals often changes a share by 10 to 60% of itself, and typically moves a centre by 0.1 eV, or by 0.3 for an early metal's d and 0.7 for a metal's p."}, "notes": ["Our DFT code projects the states on free atoms' orbitals, made orthogonal by Löwdin's method, and our own script averages over energy, so counts and shares are approximate.", "A shell's centre is the mean energy of the middle 80% of its filled states, over all its element's atoms, and its marks are the means around their 10% and 90% points. Its count includes its share of the bonds, so a formally empty shell has one too.", "Energies are from the Fermi level, and states are counted down to −12 eV, or −17 for Sc 3d and Al 3p. A shell may have gaps between its marks, so its centre is a mean and needn't be a level. Weight in a distant band can pull a mark far out, and the centre too.", "Densities of states are of both spins, and are converged to about 5%, except beside narrow peaks and in dips. Those at the Fermi level are averaged over about 0.1 eV, so beside a steep edge they take in its tail.", "The rest of the states lies in shells that aren't named, such as most elements' outer s, or in no orbital, as between the atoms. Most metals' empty p shells aren't projected on, so their neighbours' counts and shares take in part of that weight.", "The d shell of Sc is wide enough to take in part of the neighbours' states, so its weight in the filled states and at the Fermi level can be too high.", "The remaining notes are on the crystal's structure and ground state.", "r²SCAN puts the magnetic metals Cr, Fe and Co too low in energy beside many of their compounds, so one that has been made can seem unstable, most of all where that element is among its competing phases.", "r²SCAN can give a metal moments that are too large, or that the real one lacks, and can choose the wrong order."], "structure": {"cell": {"a": 8.96}, "sites": [["Sc", "24g", 0, 0.1942, 0.295], ["Co", "12e", 0.1198, 0, 0.5], ["Al", "2a", 0, 0, 0]], "relaxed_in": "r²SCAN", "starting_structure": "a calculated one from the Alexandria database"}, "values": {"filled_shells": {"Sc 3d": {"electrons_per_atom": 1.9, "centre_eV": -1.42, "lower_mark_eV": -3.1, "upper_mark_eV": -0.2}, "Co 3d": {"electrons_per_atom": 8.0, "centre_eV": -1.9, "lower_mark_eV": -3.1, "upper_mark_eV": -0.8}, "Al 3p": {"electrons_per_atom": 3.0, "centre_eV": -1.57, "lower_mark_eV": -3.4, "upper_mark_eV": -0.4}}, "states_at_the_fermi_level_per_eV_per_atom": 0.68, "mean_states_per_eV_per_atom_in_ranges_from_the_fermi_level": {"−1.5 to 0 eV": 1.22, "−0.3 to 0 eV": 0.84, "0 to 0.3 eV": 0.54, "0 to 1.5 eV": 1.06}, "shares_at_the_fermi_level_percent": {"Sc 3d": 59, "Co 3d": 24, "Al 3p": 3, "the rest": 15}, "states_at_the_fermi_level_per_eV_per_atom_of_its_element": {"Sc 3d": 0.63, "Co 3d": 0.51, "Al 3p": 0.33}}, "ground_state": {"method": "r²SCAN", "program": "our DFT code", "energy_above_hull_meV_per_atom": 55, "magnetic_order": "ferrimagnetic"}, "notes_on_the_results": {"notes": ["Within 1.5 eV of the Fermi level the density of states, per eV and atom and averaged over about 0.1 eV, is highest (2.19) at −1.40 eV. It stays above half of that from −2.58 to −1.12 eV, which reaches beyond those 1.5 eV. Within 1.5 eV of the Fermi level it is lowest (0.50) at +0.20 eV."]}, "run_times": {"this_property": ["Our DFT code, r²SCAN single point with density of states (19 atoms, 6×6×6 k-mesh, 11×11×11 k-mesh for the density of states, spin-polarised): 87 s on 16 vCPUs (AMD EPYC)."]}}